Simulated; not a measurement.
{"formula": "TlCaO2Br", "space_group": "P2_1/m", "property": "spin–orbit splittings at the band edges", "method": {"name": "r²SCAN with spin–orbit coupling", "program": "dft", "known_error": "In our tests on 11 semiconductors with no atom heavier than tellurium, r²SCAN's split-off energies were typically 5% under the measured ones (in Carrier and Wei, arXiv:cond-mat/0403409), while its gaps are usually too narrow, and its spin splittings have had only one test against measurement (Sakano et al., arXiv:1205.3005)."}, "notes": ["The bands, and so the gap, were made self-consistent with spin–orbit coupling, with no atom moved.", "The crystal has an inversion, which with time reversal keeps every level twofold, so no band's spins are split.", "Coordinates of k are in the reciprocal axes of the conventional cell.", "The remaining notes are on the crystal's structure and ground state.", "The gap in r²SCAN is typically 20 to 30% too narrow, by our tests."], "values": {"r²SCAN_gap_without_the_coupling_eV": 2.01, "r²SCAN_gap_with_the_coupling_eV": 2.0, "valence_top_at": "near k = (0, 0.42, 0)", "conduction_bottom_at": "Γ", "valence_spin_splitting_meV": 0, "valence_spin_splitting_coefficient_α_eV_Å": 0, "conduction_spin_splitting_meV": 0, "conduction_spin_splitting_coefficient_α_eV_Å": 0}, "structure": {"cell": {"a": 6.595, "b": 4.226, "c": 8.05, "beta": 91.43}, "sites": [["Tl", "2e", 0.0711, 0.25, 0.1465], ["Ca", "2e", 0.1901, 0.25, 0.6038], ["Br", "2e", 0.4692, 0.25, 0.2883], ["O", "2e", 0.0804, 0.25, 0.8866], ["O", "2e", 0.9616, 0.25, 0.3842]], "relaxed_in": "r²SCAN", "starting_structure": "a calculated one from the Alexandria database"}, "ground_state": {"method": "r²SCAN", "program": "dft", "energy_above_hull_meV_per_atom": 24, "magnetic_order": "none"}, "notes_on_the_results": {"notes": ["Without the coupling, neither edge is a threefold level that lies clear of the other bands, so no split-off energy is given."]}, "run_times": {"this_property": ["r²SCAN+SOC single point with band energies (10 atoms, 48 k-points, with a search for the band edges over many further k-points): 5 s on 16 vCPUs (AMD EPYC)."]}}